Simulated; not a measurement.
{"formula": "NbV2Ru3", "space_group": "P4/mmm", "property": "Mössbauer parameters", "of": {"nucleus": "99Ru"}, "method": {"name": "r²SCAN", "program": "dft", "known_error": "In our tests its isomer shifts missed 11 measured ones by 0.06 mm/s on average, of a range of 1.9."}, "notes": ["The parameters are for atoms at rest. Velocities are for the γ ray of 89.4 keV. The coupling is eQVzz, for the excited level's tabulated quadrupole moment Q of +231 mb (Stone, IAEA, INDC(NDS)-0833, 2021). A site's number counts its element's sites in the structure's order.", "The isomer shift is against Ru metal, from the density at the nucleus by a straight line that is fitted to the measured shifts of 11 sites. Four of those are complex ions, which we calculated in salts of our own choice. We haven't compared this nucleus's calculated couplings with measured ones."], "structure": {"cell": {"a": 2.935, "c": 9.904}, "sites": [["Nb", "1a", 0, 0, 0], ["V", "2g", 0, 0, 0.3408], ["Ru", "1d", 0.5, 0.5, 0.5], ["Ru", "2h", 0.5, 0.5, 0.2026]], "relaxed_in": "r²SCAN", "starting_structure": "a calculated one from the Open Quantum Materials Database"}, "values": {"sites": {"Ru1": {"isomer_shift_mm_per_s": 0.1, "quadrupole_coupling_mm_per_s": 0.02, "Vzz_1e21_V_per_m2": 0.25, "asymmetry": 0, "Vzz_axis": "along c"}, "Ru2": {"isomer_shift_mm_per_s": 0.09, "quadrupole_coupling_mm_per_s": -0.3, "Vzz_1e21_V_per_m2": -3.93, "asymmetry": 0, "Vzz_axis": "along c"}}, "mean_isomer_shift_mm_per_s": 0.09}, "ground_state": {"method": "r²SCAN", "program": "dft", "energy_above_hull_meV_per_atom": 12, "magnetic_order": "none"}, "notes_on_the_results": {"notes": ["By Löwdin's projections, Ru1's d orbitals hold 7.33 electrons, and dxy + dx²−y² − (dxz + dyz)/2 − dz² is +0.03, with z along the axis of Vzz; Ru2's d orbitals hold 7.30 electrons, and dxy + dx²−y² − (dxz + dyz)/2 − dz² is −0.07, with z along the axis of Vzz. These counts move charge from anions to cations, so they compare only between sites with like neighbours, and to about 0.03 electron. A positive imbalance makes Vzz more positive, but uneven p orbitals, which aren't counted, often outweigh it."]}, "run_times": {"this_property": ["r²SCAN single point with electric field gradients (6 atoms, 4,704 k-points): 12 s on 16 vCPUs (AMD EPYC).", "r²SCAN single point with electric field gradients (6 atoms, 2,250 k-points): 24 s on 4 vCPUs (AMD EPYC).", "r²SCAN single point (6 atoms, 1,014 k-points): 15 s on 4 vCPUs (AMD EPYC).", "Together these used 5.8 vCPU-minutes."]}}